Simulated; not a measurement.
{"formula": "Ni5SnAs", "space_group": "P4/mmm", "property": "electric field gradients and quadrupole couplings", "method": {"name": "r²SCAN", "program": "our DFT code", "known_error": "In our tests on 74 crystals, 83 quadrupole couplings of various elements lay typically 10% from the measured ones, and within 25% four times in five, though small ones can be far off."}, "notes": ["The gradients are for atoms at rest. Vzz is the tensor's principal value of largest size. A coupling is the size of eQVzz/h, for the isotope's tabulated quadrupole moment Q (Stone, IAEA, INDC(NDS)-0833, 2021). A site's number counts its element's sites in the structure's order.", "Spin–orbit coupling is left out, which can move the gradients at and beside Sn. In our tests it moved some heavy elements' by next to nothing, and Bi's in Bi₂Se₃ by over half."], "caution": "Some of these results are doubtful; see the notes after them.", "structure": {"cell": {"a": 3.742, "c": 6.395}, "sites": [["Ni", "1a", 0, 0, 0], ["Ni", "4i", 0, 0.5, 0.2845], ["Sn", "1c", 0.5, 0.5, 0], ["As", "1b", 0, 0, 0.5]], "relaxed_in": "r²SCAN", "starting_structure": "a calculated one from the Open Quantum Materials Database"}, "values": {"sites": {"Ni1": {"Vzz_1e21_V_per_m2": -1.13, "asymmetry": 0.0, "isotope": "61Ni", "quadrupole_coupling_size_MHz": 4.44, "highest_NQR_line_MHz": 2.22}, "Ni2": {"Vzz_1e21_V_per_m2": -0.39, "asymmetry": 0.93, "isotope": "61Ni", "quadrupole_coupling_size_MHz": 1.52, "highest_NQR_line_MHz": 0.861}, "Sn": {"Vzz_1e21_V_per_m2": -2.36, "asymmetry": 0.0}, "As": {"Vzz_1e21_V_per_m2": 4.77, "asymmetry": 0.0, "Vzz_axis": "along c", "isotope": "75As", "quadrupole_coupling_size_MHz": 35.9, "highest_NQR_line_MHz": 17.9}}}, "ground_state": {"method": "r²SCAN", "program": "our DFT code", "energy_above_hull_meV_per_atom": 0, "magnetic_order": "none"}, "notes_on_the_results": {"notes": ["By Löwdin's projections, As's p orbital along the axis of Vzz holds 1.29 electrons, and the two across it 1.34 each on average. These counts move charge from anions to cations, so they compare only between sites with like neighbours, and to about 0.03 electron. In our tests an imbalance of under 0.2 electron followed the gradient poorly.", "The gradient at Ni1 and Ni2 is less sure than the known error says. In our repeats of gradients over 0.3 × 10²¹ V/m² that passed our other checks, our DFT code's and VASP's sizes differed by over a quarter at 17 of 48 sites of Ni and 12 of 44 of Ir, against 4% of all others.", "At Ni1, Ni2 and Sn, a coarser mesh of k-points may change the gradient by up to a quarter, or by 0.04 × 10²¹ V/m² where it is small.", "Where the asymmetry is near 1, Vzz's sign and axis say little."]}, "run_times": {"this_property": ["Our DFT code, r²SCAN single point with electric field gradients (7 atoms, 4,356 k-points): 15 s on 16 vCPUs (AMD EPYC).", "Our DFT code, r²SCAN single point with electric field gradients (7 atoms, 2,016 k-points): 18 s on 4 vCPUs (AMD EPYC).", "Our DFT code, r²SCAN single point (7 atoms, 968 k-points): 20 s on 4 vCPUs (AMD EPYC).", "Together these used 6.5 vCPU-minutes."]}}